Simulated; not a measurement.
{"formula": "Ba2AlF7", "space_group": "C2/c", "property": "dielectric response", "method": {"name": "r²SCAN perturbation theory, at 0 K", "program": "dft", "known_error": "In our tests against measurements, in r²SCAN, electronic permittivities of main-group and closed-shell compounds were typically 4% too high (65 crystals), and static ones under 20 were 4% off (85, mostly measured at room temperature)."}, "notes": ["The indices and the reflectance, at normal incidence, hold well below the gap and above the vibrations, and the polarisability is by Clausius and Mossotti's relation. A single permittivity is a mean over directions, and the single index and the reflectance follow from the mean electronic permittivity. The principal indices are listed lowest first, and the birefringence is their spread.", "Tensors have x along a and y in the plane of a and b, and a Born tensor is that of the atom at its site's listed position, with a row for each direction of the field. An element's sites are numbered in the structure's order.", "The listed frequencies are harmonic, at Γ and transverse, with each degenerate set given once. Stability away from Γ wasn't calculated.", "The remaining notes are on the crystal's structure and ground state.", "The gap of a halide in r²SCAN is typically 25 to 35% too narrow, by our tests."], "values": {"static_permittivity": 8.88, "electronic_permittivity": 2.21, "ionic_permittivity": 6.67, "refractive_index": 1.49, "principal_refractive_indices": [1.48, 1.484, 1.493], "birefringence": 0.013, "reflectance_below_the_gap": 0.038, "electronic_polarisability_Å3_per_formula_unit": 10.9, "static_permittivity_tensor": [[7.6, 0, 1.7], [0, 7.64, 0], [1.7, 0, 11.4]], "electronic_permittivity_tensor": [[2.23, 0, 0], [0, 2.2, 0], [0, 0, 2.19]], "born_charges_e": [{"site": "Ba", "mean": 2.6, "tensor": [[2.74, -0.02, 0.01], [-0.05, 2.59, -0.07], [0.01, -0.03, 2.47]]}, {"site": "Al", "mean": 2.77, "tensor": [[2.59, 0, -0.04], [0, 2.65, 0], [-0.02, 0, 3.07]]}, {"site": "F1", "mean": -1.09, "tensor": [[-1.02, 0, 0], [0, -1.4, 0], [-0.02, 0, -0.85]]}, {"site": "F2", "mean": -1.06, "tensor": [[-1.35, 0.16, -0.02], [0.16, -0.89, -0.11], [-0.03, -0.13, -0.93]]}, {"site": "F3", "mean": -1.28, "tensor": [[-1.36, -0.22, 0.07], [-0.21, -1.2, 0.17], [0.07, 0.18, -1.27]]}, {"site": "F4", "mean": -1.11, "tensor": [[-0.82, -0.21, -0.05], [-0.2, -1.13, -0.02], [-0.03, -0.05, -1.37]]}], "infrared_active_frequencies_cm-1": [59, 68, 86, 101, 121, 130, 131, 140, 141, 156, 172, 173, 198, 212, 222, 225, 253, 300, 323, 371, 384, 390, 458, 590, 617, 705, 715], "permittivity_that_each_adds": [1.35, 0.22, 0.35, 0.21, 0.64, 0.4, 0.45, 0.54, 0.05, 0.49, 0.38, 0.28, 0.04, 0.13, 0.1, 0.47, 0.1, 0.01, 0.05, 0.02, 0.04, 0.06, 0.0, 0.0, 0.13, 0.08, 0.07], "other_optical_frequencies_cm-1": [30, 45, 74, 76, 96, 101, 106, 109, 117, 136, 138, 150, 150, 163, 175, 191, 204, 211, 234, 261, 319, 343, 375, 386, 407, 428, 595, 622, 708, 710], "highest_polar_longitudinal_frequency_cm-1": 756}, "structure": {"cell": {"a": 12.154, "b": 8.243, "c": 8.704, "beta": 132.98}, "sites": [["Ba", "8f", 0.1564, 0.1582, 0.218], ["Al", "4e", 0, 0.5865, 0.25], ["F", "4e", 0, 0.375, 0.25], ["F", "8f", 0.0951, 0.2929, 0.7113], ["F", "8f", 0.138, 0.0854, 0.4995], ["F", "8f", 0.1529, 0.4209, 0.028]], "relaxed_in": "r²SCAN", "starting_structure": "a calculated one from the Alexandria database"}, "ground_state": {"method": "r²SCAN", "program": "dft", "energy_above_hull_meV_per_atom": 78, "magnetic_order": "none"}, "notes_on_the_results": {"notes": ["Of the 6.67 that the ions add to the mean permittivity, 1.35 comes from the vibration at 59 cm⁻¹ (kinetic energy 52% F and 42% Ba), 0.64 from that at 121 cm⁻¹ (79% F and 18% Ba) and 0.54 from that at 140 cm⁻¹ (70% F and 29% Ba). The polar vibrations' mean frequency, weighted by what each adds and taken over inverse squares, is 98 cm⁻¹.", "The lowest optical vibration's kinetic energy is 59% F and 34% Ba, and the highest one's 54% Al and 45% F.", "The structure's symmetry forbids piezoelectricity."]}, "run_times": {"this_property": ["r²SCAN DFPT Γ-point phonons, permittivity and Born charges with their ground state (20 atoms, 3×3×3 k-mesh, further k-points of its own for the field's response): 40 s on 16 vCPUs (Intel Xeon)."]}}